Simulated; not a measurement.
{"formula": "PaTe2At2", "space_group": "C2/m", "property": "altermagnetism and spin splitting", "method": {"name": "r²SCAN+rVV10", "program": "dft", "known_error": "Its classing of a given order agreed with a second analysis for all 137 antiferromagnets in our tests, so it is as sure as the calculated order and structure."}, "notes": ["These values belong to the calculated collinear order, which may well not be the real one, and another order would have others.", "The values leave out spin–orbit coupling.", "The remaining notes are on the crystal's structure and ground state.", "Nearly all the compounds of At from which the hull is built are copies of like elements' compounds, so a missing competing phase is likelier than usual.", "Few compounds of Pa have been made, so a missing competing phase is likelier than usual.", "Spin–orbit coupling, left out unless a result names it, is strong in At. In our r²SCAN tests it raised four astatides' formation energies by 0.2 eV per At atom, lowered KAtF₄'s by as much, and narrowed the astatides' gaps by up to 0.9 eV.", "A partly filled 5f shell has several states in r²SCAN, and a calculation can end in one that is up to 0.1 eV per atom above the lowest, with another gap and another ranking of the magnetic orders. In our tests, r²SCAN's volumes for metals with moments on uranium, plutonium or americium ran from 6% too small to 15% too large.", "r²SCAN+rVV10 can choose the wrong magnetic order, or give one to a crystal that really has none."], "caution": "The crystal's structure or ground state is in some doubt; see the notes after the results.", "values": {"is_altermagnet": false, "largest_spin_moment_within_a_sphere_μB": 0.96}, "structure": {"cell": {"a": 7.72, "b": 14.15, "c": 7.858, "beta": 110.68}, "sites": [["Pa", "4g", 0, 0.1356, 0], ["Te", "4i", 0.1307, 0, 0.3394], ["Te", "4i", 0.3426, 0, 0.1223], ["At", "8j", 0.2331, 0.2058, 0.7452]], "relaxed_in": "r²SCAN+rVV10", "starting_structure": "a guess, made by putting other elements into another crystal's structure, with its cell estimated from like compounds, by learned potentials and a fit to DFT's volumes"}, "ground_state": {"method": "r²SCAN+rVV10", "program": "dft", "energy_above_hull_meV_per_atom": 10, "magnetic_order": "antiferromagnetic", "kind_of_order_is_decided_in_this_method": false}, "notes_on_the_results": {"notes": ["In the calculated order, spins are parallel out to 3.84 Å, and opposed in half of the Pa–Pa pairs at 5.04 Å. The real crystal's pattern can be another.", "It isn't an altermagnet, since a translation takes one spin's atoms to the other's, which makes the two spins' bands the same at every k-point. None of the orders that were searched is one.", "The remaining notes are on the crystal's structure and ground state.", "The moments on protactinium are the spins alone, without the orbital moment, which opposes the spin and is usually as large or larger. The real moments on protactinium, and their order, may be quite different, and in many such metals they vanish.", "The magnetic order is undecided, since the lowest states are too close to rank with confidence.", "In its magnetic order, a distortion strains the crystal by up to 0.2% and shifts atoms by up to 0.04 Å, which is averaged out in the structure that is given.", "In r²SCAN+rVV10, a gap as narrow as this crystal's is often half the real one, or less."]}}